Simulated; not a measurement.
{"formula": "Hf2Zn", "space_group": "I4/mcm", "property": "plasma frequency and Fermi velocity", "method": {"name": "r²SCAN", "program": "The DFT code and BoltzTraP2 26.3.1", "known_error": "In our tests on 28 metals, its plasma frequencies missed the measured ones by 13% in the median and were mostly too high, most of all in the magnets Fe and FeSn, at 1.7 and 2.6 times the measured."}, "notes": ["BoltzTraP2 interpolated the bands from 430 irreducible k-points. The sums over the Fermi surface are at 300 K, without spin–orbit coupling. The plasma frequency is Drude's, unscreened. All electrons are taken to have one mean free path λ, which isn't calculated. Correlations that make electrons heavier are left out."], "caution": "The crystal's structure or ground state is in some doubt; see the notes after the results.", "structure": {"cell": {"a": 6.921, "c": 4.817}, "sites": [["Hf", "8h", 0.1505, 0.6505, 0], ["Zn", "4a", 0, 0, 0.25]], "relaxed_in": "r²SCAN", "starting_structure": "a calculated one from the Alexandria database"}, "values": {"plasma_frequency_eV": 3.18, "rms_fermi_velocity_1e5_m_per_s": 3.21, "resistivity_times_mean_free_path_1e-16_ohm_m2": 17.4, "lowest_plasma_frequency_eV": 2.88, "highest_plasma_frequency_eV": 3.7, "resistivity_times_mean_free_path_along_best_axis_1e-16_ohm_m2": 14.1, "resistivity_times_mean_free_path_along_worst_axis_1e-16_ohm_m2": 19.6}, "ground_state": {"method": "r²SCAN", "program": "dft", "energy_above_hull_meV_per_atom": 45, "magnetic_order": "none"}, "notes_on_the_results": {"notes": ["The plasma frequency is 2.88 eV in the ab plane and 3.70 along c, with a root mean square of 3.18. On their own k-mesh, these sums have 0.72 states per eV and atom at the Fermi level.", "The resistivity times λ is 19.6 × 10⁻¹⁶ Ω m² in the ab plane and 14.1 along c, with a harmonic mean of 17.4.", "The remaining notes are on the crystal's structure and ground state.", "The crystal lies 45 meV per atom above another structure of this formula, one from the Materials Project in space group I4/mmm."]}, "run_times": {"this_property": ["r²SCAN single point with band energies, 2 runs (6 atoms, 384 k-points): 19 s (bands at 71 k-points) and 37 s (bands at 195 k-points) on 4 vCPUs (Intel Xeon).", "r²SCAN single point with band energies, 3 runs (6 atoms, 384 k-points): from 8 s (bands at 320 k-points) to 12 s (bands at 430 k-points) on 16 vCPUs, summing to 31 s.", "BoltzTraP2, band interpolation and Boltzmann transport, 3 runs (6 atoms, 6 bands): from 5 s (71 irreducible k-points) to 6 s (430 irreducible k-points) on 4 vCPUs (AMD EPYC), summing to 16 s.", "Together these used 13 vCPU-minutes."]}}